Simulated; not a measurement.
{"formula": "Zn4Ta2O9", "space_group": "P-3c1", "property": "refractive index and optical absorption", "method": {"name": "r²SCAN by independent particles, moved to HSE06's gap, without excitons, local fields, phonons or spin–orbit coupling", "program": "dft", "known_error": "In our tests on 54 crystals with direct gaps over 1.2 eV, it missed the refractive index measured below the gap by 3% on average, while Abbe numbers were about a quarter too high, and absorption near the edge was often only half the measured."}, "notes": ["The onsets share the error of HSE06's gap. In our tests on 35 oxides of early transition metals to which it gave over 4 eV, HSE06's gap was always wider than the measured one, mostly an edge of absorption, by 1.0 eV on average.", "The remaining notes are on the crystal's structure and ground state.", "In a wide-gap oxide of Ti, V, Nb, Ta, Mo or W, the gap in r²SCAN is typically 0 to 15% below the measured edge of absorption, by our tests."], "values": {"refractive_index_at_long_wavelengths": 2.05, "electronic_permittivity": 4.19, "refractive_index_at_589_nm": 2.09, "refractive_index_at_589_nm_by_polarisation": {"across c": 2.12, "along c": 2.02}, "birefringence_at_long_wavelengths": 0.089, "birefringence_at_589_nm": 0.097, "abbe_number": 38, "onset_of_direct_absorption_at_1_per_μm_eV": 5.22, "onset_above_band_gap_eV": 0.45, "onset_of_direct_absorption_at_10_per_μm_eV": 5.85, "direct_absorption_at_589_nm_per_μm": 0, "efficiency_of_an_ideal_solar_cell_0.5_μm_thick_by_direct_absorption_percent": 0.0}, "structure": {"cell": {"a": 5.172, "c": 14.151}, "sites": [["Zn", "4d", "1/3", "2/3", 0.0159], ["Zn", "4d", "1/3", "2/3", 0.3011], ["Ta", "4c", 0, 0, 0.1408], ["O", "6f", 0.2859, 0, 0.25], ["O", "12g", 0.022, 0.3415, 0.9158]], "relaxed_in": "r²SCAN", "starting_structure": "a calculated one from the Materials Project"}, "ground_state": {"method": "r²SCAN", "program": "dft", "energy_above_hull_meV_per_atom": 31, "magnetic_order": "none"}, "notes_on_the_results": {"notes": ["Every transition is moved up by 1.23 eV, which makes the least direct gap 4.88 eV, as in HSE06. The band gap in HSE06 is 4.77 eV, and without phonons nothing is absorbed between the two.", "The transition across r²SCAN's least direct gap, at Γ, is weak: its Kane energy 2|p|²/m is 0.67 eV, as a mean over polarisations (1.0 across c and 0.00 along c). That is summed over the 2 transitions within about 0.03 eV of the lowest. The first transition at that point whose mean Kane energy is 1 eV or more lies 0.69 eV higher.", "Direct absorption that is under 1 per μm, but can still matter in a thick piece, begins at the least direct gap of 4.88 eV.", "Some polarisation reaches 1 per μm at 5.07 eV, and at 5.81 eV all of them do, a spread of 0.75 eV. By axis, it is first reached at 5.07 eV across c and 5.81 eV along c.", "Up to 12 eV, the mean ε₂, smoothed, has peaks of 6.1 at 7.0 eV and 5.7 at 7.6 eV."]}, "run_times": {"this_property": ["HSE06 single point with band energies (30 atoms, 36 k-points, bands at 3 k-points): 55 s on 16 vCPUs (AMD EPYC).", "r²SCAN single point with independent-particle optics, 2 runs (30 atoms, 72 k-points): 24 s (1 k-point for the optics, 68 empty bands) and 23 min (97 empty bands) on 4 vCPUs (AMD EPYC).", "Together these used 1.8 vCPU-hours."]}}